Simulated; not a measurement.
{"formula": "Tl2Cr2TiSe6", "space_group": "C2/m", "property": "refractive index and optical absorption", "method": {"name": "r²SCAN+rVV10 by independent particles, moved to HSE06's gap, without excitons, local fields, phonons or spin–orbit coupling", "program": "dft", "known_error": "We have no test on magnets, and in our tests on 54 other crystals with direct gaps over 1.2 eV, it missed the refractive index measured below the gap by 3% on average."}, "notes": ["In a magnet one shift for all transitions is crude, and those within an ion's own shell, which colour many such crystals, are missing. If p, d or f levels of Tl form a band edge, spin–orbit coupling mixes them, which can brighten a weak or forbidden transition, though not one that parity forbids, and can shrink the spread between polarisations.", "Spin–orbit coupling, which is left out, narrows the band gap by an estimated 0.13 eV, and may move the onsets by as much.", "HSE06 can open a false gap in a magnetic chalcogenide, pnictide or intermetallic compound of V, Cr, Fe, Co or Ni that is really a metal, or make a real gap far too wide: in one of our tests three times the measured one.", "The onsets share the error of HSE06's gap. In our tests on 44 magnetic insulators of 3d metals, HSE06 missed the measured gap, mostly an edge of absorption, by 0.7 eV on average, and was usually too wide.", "Coordinates of k are in the reciprocal axes of the conventional cell.", "The remaining notes are on the crystal's structure and ground state.", "Without a U, the gap in r²SCAN+rVV10 of a compound with moments on an open d shell can be several times too narrow.", "With spin–orbit coupling a gap in r²SCAN+rVV10 is usually too narrow, so it needn't be nearer the real one than the gap without.", "r²SCAN+rVV10 can choose the wrong magnetic order, or give one to a crystal that really has none."], "structure": {"cell": {"a": 6.355, "b": 11.03, "c": 7.966, "beta": 105.31}, "sites": [["Tl", "4g", 0, 0.1641, 0], ["Cr", "4h", 0, 0.3316, 0.5], ["Ti", "2c", 0, 0, 0.5], ["Se", "4i", 0.2774, 0, 0.3152], ["Se", "8j", 0.2306, 0.1665, 0.6857]], "relaxed_in": "r²SCAN+rVV10", "starting_structure": "a calculated one from the Alexandria database"}, "values": {"refractive_index_at_long_wavelengths": 3.51, "electronic_permittivity": 12.3, "refractive_index_at_589_nm": 3.68, "refractive_index_at_589_nm_by_polarisation": {"at 29° from a": 3.52, "at 44° from c": 3.64, "along b": 3.9}, "birefringence_at_long_wavelengths": 0.167, "birefringence_at_589_nm": 0.374, "abbe_number": null, "onset_of_direct_absorption_at_1_per_μm_eV": 1.05, "onset_above_band_gap_eV": 0.23, "onset_of_direct_absorption_at_10_per_μm_eV": 1.28, "direct_absorption_at_589_nm_per_μm": 27, "efficiency_of_an_ideal_solar_cell_0.5_μm_thick_by_direct_absorption_percent": 22.7}, "ground_state": {"method": "r²SCAN+rVV10", "program": "dft", "energy_above_hull_meV_per_atom": 11, "magnetic_order": "ferromagnetic"}, "notes_on_the_results": {"notes": ["Every transition is moved up by 0.37 eV, which makes the least direct gap 0.98 eV, as in HSE06. The band gap in HSE06 is 0.82 eV, and without phonons nothing is absorbed between the two.", "The transition across r²SCAN+rVV10's least direct gap, at the zone-boundary point k = (0, 0, 0.5), is weak: its Kane energy 2|p|²/m is 0.25 eV, as a mean over polarisations. The first transition at that point whose mean Kane energy is 1 eV or more lies 0.36 eV higher.", "Some polarisation reaches 1 per μm at 0.98 eV, and at 1.18 eV all of them do, a spread of 0.20 eV. The first polarisation lies at 26° from c and the last at 5° from a, 74° apart.", "Up to 8 eV, the mean ε₂, smoothed by 0.1 eV, has peaks of 8.3 at 1.6 eV, 11 at 3.0 eV and 11 at 4.4 eV.", "Light of 589 nm lies above the direct gap, so the index there is the real part of a complex one, which we haven't tested and which can change fast with the wavelength. The mean index doesn't rise from 656 nm to 486, where it is 3.68 and 3.40, so it has no Abbe number.", "Sunlight (AM1.5G) offers 53.2 mA/cm² above the band gap of 0.82 eV, of which a film 500 nm thick on a mirror, with no reflection at its front, absorbs 46.3 by direct transitions. With only the radiative loss of a perfect absorber with that gap, a film's efficiency would be 22.7%."]}, "run_times": {"this_property": ["HSE06 single point with band energies, 2 runs (11 atoms, 30 k-points, bands at 8 k-points, spin-polarised): 67 s to 2.1 min each on 16 vCPUs (Intel Xeon).", "PBEsol+U single point, 6 runs (11 atoms, 12 k-points, spin-polarised): 12 to 19 s each on 4 vCPUs (Intel Xeon), summing to 91 s.", "PBEsol+U search for the lowest filling of the orbitals (11 atoms, 12 k-points, spin-polarised, light settings): 15 s on 4 vCPUs (Intel Xeon).", "r²SCAN+rVV10 single point with independent-particle optics (11 atoms, 160 k-points, 80-point k-mesh for the optics, 149 bands, k·p interpolation between the k-points, spin-polarised): 1.8 min on 16 vCPUs (Intel Xeon).", "r²SCAN+rVV10 single point with independent-particle optics (11 atoms, 160 k-points, 1 k-point for the optics, 32 empty bands, spin-polarised): 65 s on 16 vCPUs (Intel Xeon).", "Together these used 1.7 vCPU-hours."]}}